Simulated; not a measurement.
{"formula": "Cu8ZnGe2", "space_group": "Immm", "property": "plasma frequency and Fermi velocity", "method": {"name": "r²SCAN", "program": "The DFT code and BoltzTraP2 26.3.1", "known_error": "In our tests on 28 metals, its plasma frequencies missed the measured ones by 13% in the median and were mostly too high, most of all in the magnets Fe and FeSn, at 1.7 and 2.6 times the measured."}, "notes": ["BoltzTraP2 interpolated the bands from 1737 irreducible k-points. The sums over the Fermi surface are at 300 K, without spin–orbit coupling. The plasma frequency is Drude's, unscreened. All electrons are taken to have one mean free path λ, which isn't calculated. Correlations that make electrons heavier are left out."], "values": {"plasma_frequency_eV": 6.37, "rms_fermi_velocity_1e5_m_per_s": 8.3, "resistivity_times_mean_free_path_1e-16_ohm_m2": 10.5, "lowest_plasma_frequency_eV": 5.91, "highest_plasma_frequency_eV": 7.15, "resistivity_times_mean_free_path_along_best_axis_1e-16_ohm_m2": 8.64, "resistivity_times_mean_free_path_along_worst_axis_1e-16_ohm_m2": 11.9}, "structure": {"cell": {"a": 3.842, "b": 6.493, "c": 11.292}, "sites": [["Cu", "4g", 0, 0.2768, 0], ["Cu", "4i", 0, 0, 0.1588], ["Cu", "8l", 0, 0.2322, 0.3416], ["Zn", "2b", 0, 0.5, 0.5], ["Ge", "4j", 0.5, 0, 0.3233]], "relaxed_in": "r²SCAN", "starting_structure": "a calculated one from the Alexandria database"}, "ground_state": {"method": "r²SCAN", "program": "dft", "energy_above_hull_meV_per_atom": 61, "magnetic_order": "none"}, "notes_on_the_results": {"notes": ["The plasma frequency is 7.15 eV along a, 5.98 along b and 5.91 along c, with a root mean square of 6.37. On their own k-mesh, these sums have 0.29 states per eV and atom at the Fermi level.", "The resistivity times λ is 8.64 × 10⁻¹⁶ Ω m² along a, 11.7 along b and 11.9 along c, with a harmonic mean of 10.5."]}, "run_times": {"this_property": ["r²SCAN single point with band energies, 8 runs (11 atoms, 324 k-points): from 14 s (bands at 93 k-points) to 46 s (bands at 320 k-points) on 16 vCPUs (Intel Xeon), summing to 4.3 min.", "BoltzTraP2, band interpolation and Boltzmann transport, 4 runs (11 atoms, 5 bands): from 13 s (598 irreducible k-points) to 23 s (1,737 irreducible k-points) on 4 vCPUs (AMD EPYC), summing to 66 s.", "Together these used 73 vCPU-minutes."]}}